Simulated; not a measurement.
{"formula": "MgV3O7", "space_group": "Pnma", "property": "electronic permittivity and Born charges", "method": {"name": "HSE06 perturbation theory, with the ions held, on the structure from r²SCAN+U (U = 1 eV on V), in its magnetic order and averaged over that order's domains", "program": "dft", "known_error": "In our tests of HSE06 on 15 magnetic insulators, beside four in which it gave no value or didn't finish, the electronic permittivity was typically 6% from the measured one, and no crystal's mean error was much over 10%, except in two compounds of Eu, whose values were 20 and 51% too high."}, "notes": ["The indices and the reflectance, at normal incidence, hold well below the gap and above the vibrations, and the polarisability is by Clausius and Mossotti's relation. A single permittivity is a mean over directions, and the single index and the reflectance follow from the mean electronic permittivity. The principal indices are listed lowest first, and the birefringence is their spread.", "Tensors have x along a and y in the plane of a and b, and a Born tensor is that of the atom at its site's listed position, with a row for each direction of the field. An element's sites are numbered in the structure's order.", "The structure's stability wasn't tested in HSE06.", "The remaining notes are on the crystal's structure and ground state.", "r²SCAN+U can choose the wrong magnetic order, or give one to a crystal that really has none.", "A U can give moments to a compound with one d electron that really has none, as it does the metal SrVO₃, and VO₂, whose ions really pair."], "caution": "The crystal's structure or ground state is in some doubt; see the notes after the results.", "values": {"electronic_permittivity": 3.65, "refractive_index": 1.91, "principal_refractive_indices": [1.875, 1.917, 1.939], "birefringence": 0.064, "reflectance_below_the_gap": 0.098, "electronic_polarisability_Å3_per_formula_unit": 14.7, "electronic_permittivity_tensor": [[3.52, 0, 0], [0, 3.76, 0], [0, 0, 3.67]], "born_charges_e": [{"site": "Mg", "mean": 2.61, "tensor": [[3.01, 0, 0.03], [0, 2.6, 0], [0.01, 0, 2.22]]}, {"site": "V1", "mean": 3.42, "tensor": [[2.84, 0, -0.06], [0, 4.25, 0], [-0.16, 0, 3.16]]}, {"site": "V2", "mean": 3.34, "tensor": [[3.11, -0.23, -0.03], [-0.52, 3.22, 0.11], [-0.1, 0.13, 3.7]]}, {"site": "O1", "mean": -1.41, "tensor": [[-2.47, 0, 0.27], [0, -0.86, 0], [0.25, 0, -0.9]]}, {"site": "O2", "mean": -1.53, "tensor": [[-2.43, 0.62, 0.1], [0.94, -1.31, -0.13], [0.12, -0.13, -0.85]]}, {"site": "O3", "mean": -2.04, "tensor": [[-1.2, 0.06, -0.14], [-0.1, -2.4, 0.36], [-0.29, 0.42, -2.52]]}, {"site": "O4", "mean": -2.08, "tensor": [[-1.17, -0.09, 0.18], [-0.21, -2.5, -0.45], [0.37, -0.38, -2.56]]}]}, "structure": {"cell": {"a": 9.985, "b": 10.062, "c": 5.241}, "sites": [["Mg", "4c", 0.0822, 0.25, 0.1583], ["V", "4c", 0.2869, 0.25, 0.7026], ["V", "8d", 0.1813, 0.5265, 0.7124], ["O", "4c", 0.4492, 0.25, 0.68], ["O", "8d", 0.0329, 0.5923, 0.7267], ["O", "8d", 0.2144, 0.121, 0.9522], ["O", "8d", 0.2158, 0.1188, 0.4698]], "relaxed_in": "r²SCAN+U (U = 1 eV on V)", "starting_structure": "a calculated one from the Alexandria database"}, "ground_state": {"method": "r²SCAN+U", "program": "dft", "energy_above_hull_meV_per_atom": 30, "magnetic_order": "antiferromagnetic", "kind_of_order_is_decided_in_this_method": false}, "notes_on_the_results": {"notes": ["The remaining notes are on the crystal's structure and ground state.", "The magnetic order is undecided, since the lowest states are too close to rank with confidence."]}, "run_times": {"this_property": ["HSE06 single point (44 atoms, 8 k-points, spin-polarised): 12 min on 16 vCPUs (Intel Xeon).", "HSE06 DFPT permittivity and Born charges with their ground state (44 atoms, 8 k-points, further k-points of its own for the field's response, spin-polarised): 16 min on 32 vCPUs (Intel Xeon).", "Together these used 12 vCPU-hours."]}}